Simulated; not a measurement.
{"formula": "RhIr3", "space_group": "Pm-3m", "property": "orbital make-up of the electronic states", "method": {"name": "r²SCAN, with Löwdin's projections of the states", "program": "our DFT code", "known_error": "In our tests on 61 crystals, our DFT code and VASP agreed within 0.05 eV on a centre and 1 point on a share nine times in ten, but another choice of orbitals often changes a share by 10 to 60% of itself, and typically moves a centre by 0.1 eV, or by 0.3 for an early metal's d and 0.7 for a metal's p."}, "notes": ["Our DFT code projects the states on free atoms' orbitals, made orthogonal by Löwdin's method, and our own script averages over energy, so counts and shares are approximate.", "A shell's centre is the mean energy of the middle 80% of its filled states, over all its element's atoms, and its marks are the means around their 10% and 90% points. Its count includes its share of the bonds, so a formally empty shell has one too.", "Energies are from the Fermi level, and states are counted down to −12 eV. A shell may have gaps between its marks, so its centre is a mean and needn't be a level. Weight in a distant band can pull a mark far out, and the centre too.", "Densities of states are of both spins, and are converged to about 5%, except beside narrow peaks and in dips. Those at the Fermi level are averaged over about 0.1 eV, so beside a steep edge they take in its tail.", "The rest of the states lies in shells that aren't named, such as most elements' outer s, or in no orbital, as between the atoms. Most metals' empty p shells aren't projected on, so their neighbours' counts and shares take in part of that weight.", "These states are calculated without spin–orbit coupling, which would split Ir 5d."], "values": {"filled_shells": {"Rh 4d": {"electrons_per_atom": 8.1, "centre_eV": -3.59, "lower_mark_eV": -6.6, "upper_mark_eV": -1.0}, "Ir 5d": {"electrons_per_atom": 7.8, "centre_eV": -3.85, "lower_mark_eV": -6.7, "upper_mark_eV": -0.9}}, "states_at_the_fermi_level_per_eV_per_atom": 0.95, "mean_states_per_eV_per_atom_in_ranges_from_the_fermi_level": {"−1.5 to 0 eV": 0.95, "−0.3 to 0 eV": 0.91, "0 to 0.3 eV": 1.05, "0 to 1.5 eV": 1.06}, "shares_at_the_fermi_level_percent": {"Ir 5d": 73, "Rh 4d": 23, "the rest": 5}, "states_at_the_fermi_level_per_eV_per_atom_of_its_element": {"Rh 4d": 0.86, "Ir 5d": 0.92}}, "structure": {"cell": {"a": 3.832}, "sites": [["Rh", "1a", 0, 0, 0], ["Ir", "3c", 0, 0.5, 0.5]], "relaxed_in": "r²SCAN", "starting_structure": "a calculated one from the Materials Project"}, "ground_state": {"method": "r²SCAN", "program": "our DFT code", "energy_above_hull_meV_per_atom": 10, "magnetic_order": "none"}, "notes_on_the_results": {"notes": ["Within 1.5 eV of the Fermi level the density of states, per eV and atom and averaged over about 0.1 eV, is highest (1.52) at +0.60 eV. Within 1.5 eV of the Fermi level it is lowest (0.45) at the upper end of that range.", "The remaining notes are on the crystal's structure and ground state.", "Another structure of this formula, one from the Materials Project in space group I4/mmm, lies 9 meV per atom below the crystal."]}, "run_times": {"this_property": ["Our DFT code, r²SCAN single point with density of states (4 atoms, 9×9×9 k-mesh, 17×17×17 k-mesh for the density of states): 8 s on 4 vCPUs (AMD EPYC)."]}}